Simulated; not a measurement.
{"formula": "AlTi4N3", "space_group": "P6_3/mmc", "property": "vacancy", "of": {"defect": "Ti vacancy", "site": ["Ti", "4f", "1/3", "2/3", 0.0539], "charge": 0}, "method": {"name": "r²SCAN supercell, relaxed in a fixed cell", "program": "dft", "known_error": "In 25 pure metals the vacancy's energy was 0.3 eV from the measured one on average and up to 1.1 eV off; no alloy or metallic compound was checked, and of magnetic compounds only two oxides, whose O vacancies were 0.3 and 0.9 eV too high."}, "notes": ["It is in a supercell of 144 atoms that repeats every 8.9 Å.", "In the compound the chemical potential of Ti is at most its element's, and wherever it is lower, the vacancy costs less by as much.", "An element's sites are numbered in the order in which the structure lists them."], "caution": "The crystal's structure or ground state is in some doubt; see the notes after the results.", "values": {"formation_energy_with_its_atom_put_in_its_element_eV": 3.56, "the_same_with_no_atom_moved_eV": 4.38, "element_as": "ω-Ti (space group P6/mmm, lower in r²SCAN than its usual form)", "change_of_net_moment_muB": 0.0}, "structure": {"cell": {"a": 2.98, "c": 23.405}, "sites": [["Al", "2c", "1/3", "2/3", 0.25], ["Ti", "4e", 0, 0, 0.1544], ["Ti", "4f", "1/3", "2/3", 0.0539], ["N", "2a", 0, 0, 0], ["N", "4f", "1/3", "2/3", 0.6052]], "relaxed_in": "r²SCAN", "starting_structure": "a measured one from the Crystallography Open Database"}, "ground_state": {"method": "r²SCAN", "program": "dft", "energy_above_hull_meV_per_atom": 0, "magnetic_order": "none"}, "notes_on_the_results": {"notes": ["Of the sites that DFT relaxed, the cheapest is Ti2.", "Relaxing moves the nearest atoms: 6 N by 0.07 Å outwards on average.", "A learned potential (PET-OMat) gave DFT its first guesses, and found no other low minimum by pushing the atoms around this vacancy. Also relaxed: Ti1, 0.39 eV higher (its largest move is N's 0.06 Å).", "The remaining notes are on the crystal's structure and ground state.", "The ground state's bands, in r²SCAN, touch or overlap only slightly, and that functional can close a real gap."]}, "run_times": {"this_property": ["Choice of a supercell: 1 s on 16 vCPUs (Intel Xeon).", "The learned potential PET-OMat, relaxations of a supercell with a vacancy (143 atoms, 2 defect positions): 41 s on 16 vCPUs (Intel Xeon).", "r²SCAN relaxation in a fixed cell, 3 runs (18 k-points): from 23 min (143 atoms, 5 steps) to 39 min (143 atoms, 6 steps) on 16 vCPUs, summing to 89 min.", "r²SCAN single point, 8 runs: from 5 s (16 atoms, 1,323 k-points) to 30 min (143 atoms, 18 k-points, spin-polarised) on 16 vCPUs, summing to 93 min.", "r²SCAN single point (16 atoms, 162 k-points): 13 s on 4 vCPUs (Intel Xeon).", "Together these used 49 vCPU-hours.", "Its runs, timed or not, include those on the perfect crystal, but not any shared ones behind its element's energy."]}}